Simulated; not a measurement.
{"fragment": "chd", "formula": "C6H8", "covered_by": "hfac*, 2 in the cell, or 1.3 a nm²", "abbreviations": {"chd": "1,3-cyclohexadiene, C6H8", "hfac": "hexafluoroacetylacetonate, C5HO2F6"}, "face": "Rh(111)", "about": "Part of a network of reactions for the thermal atomic layer deposition of Rh on itself. The slab was cut from the crystal at rev-vdW-DF2's lattice (a = 3.811 Å), and is 6.6 Å thick, with its lowest 50% of atoms held. In rev-vdW-DF2's tests of this slab with Cl, CO and an adatom, a finer k-mesh than the energies' moved an energy of adsorption by up to 0.01 eV (0.6%), a wider cell (where the site was the same) by 0.04 eV (2.1%), and more held layers by 0.06 eV (3.0%), where the percentages are of those energies' mean size. The clean slab has no moment in rev-vdW-DF2, but r²SCAN+rVV10 has a magnetic state that is 3 meV an atom lower, which isn't used.", "method": "Plane-wave PAW DFT in our DFT code. rev-vdW-DF2 made the structures and vibrations, from starts that learned potentials proposed, and r²SCAN+rVV10, optB88-vdW and RPBE are single points on those structures. optB88-vdW is close kin to rev-vdW-DF2, so their agreement shows little. RPBE has no dispersion, so it binds large fragments too weakly, to the slab and to each other. A star marks what is adsorbed. Energies are electronic, with no zero-point energy unless they say so. PET-MAD ran with D3 dispersion. The slab is Rh100, with its lowest 50 atoms held, in a cell of 1.57 nm² by 25 Å, with a dipole correction. Its k-mesh is 2×2 shifted for structures and 3×3 for energies, which are extrapolated from a Gaussian smearing of 0.2 eV. Each energy had a search for lower electronic states. rev-vdW-DF2's also tested for a magnet, and the other methods have spin only where it found one. In a bond or a structure the slab's atoms are marked (s) and the layer's (l), and z is from the slab's highest atom under the layer alone. Atoms count as bonded within 1.22 times the sum of their covalent radii plus 0.1 Å, and hollows of different stacking aren't told apart. Wavenumbers are with the slab held still, so by the reduced mass the stretch of a bond to one of its atoms is too low, by up to about half where that atom is much the lighter. The layer is held still too, so the stretch of a heavy atom's bond to one of its light atoms can be several times too low. The layer's copies are spectators, and whatever the equation names is added to them. Every structure has that same count, which stay whole on the slab but are arranged anew, and its energy is taken against the layer alone, as its own search arranged it, which needn't be the lowest way. What is added can squeeze the spectators into the rest of a small cell, which can cost more than on a wide face at this coverage. Only a metal atom that is added, bare or in a complex, may bond to spectators, and not if one of its ligands is their like. Any other bond to one counts as another species, and so as another step. Whether such a layer would form, or last at a process's temperature, isn't tested here.", "the_layer_alone_in_rev-vdW-DF2": {"copies_by_their_bonds": {"C to 1 Rh (×3); O to 1 Rh; O to 2 Rh": 2}}, "known_errors": ["Against 9 binding energies of H, O and small molecules on Ru, Rh and Ir, derived from measurements, the mean absolute error was 0.33 eV (29% of the mean size) in rev-vdW-DF2, 0.49 (43%) in r²SCAN+rVV10, 0.33 (29%) in optB88-vdW and 0.29 (25%) in RPBE. In rev-vdW-DF2, all of them were too strong. RPBE's error is mostly that of NH₃ and two alkanes, which it binds too weakly or not at all. In rev-vdW-DF2, 7 differences between them of over 0.2 eV (0.61 on average) were 25% off, and 100% had the right sign. So rev-vdW-DF2 missed our pass mark (0.2 eV and 25%, with differences under 50% off and 85% right in sign). Trends between faces are barely tested. No measured case had a halogen, a precursor or a large ligand, or was on Mo or a compound.", "That check is of clean faces. Among spectators only two values were checked, water's binding among O on Ru and CO's barrier to burning among O on Rh (with 0.44 of a layer, against the measured 0.5), and the mean absolute error was 0.18 eV (20% of the mean size) in rev-vdW-DF2, 0.33 (37%) in r²SCAN+rVV10, 0.18 (21%) in optB88-vdW and 0.27 (30%) in RPBE. These are too few for a pass.", "A lower arrangement may exist. A fragment that is no step's reactant has seldom had such a start.", "Of 161 random states and tops on covered faces, a search twice as long from another seed found one lower by over 0.1 eV for 29 (18%), by 1.12 eV at most, and only a higher one for 25. It found one for 1 of the 2 that had none.", "In 14 random cases with no spin in the narrower cells, VASP's r²SCAN+rVV10 gave the saddles' heights over their two ends within 0.008 eV of this program's on average (1.0% of their mean size), and 0.04 eV at worst."], "search": "The learned potential PET-MAD relaxed 73 starts, and then 32 changes to the lowest. Some were set aside, as it broke up (2 starts). Another learned potential relaxed the lowest again. DFT relaxed 4 of the proposed structures.", "reaction": "chd(g) → chd*", "its_energy_eV": {"covered": {"rev-vdW-DF2": -2.63, "r²SCAN+rVV10": -3.03, "optB88-vdW": -2.61, "RPBE": -0.74, "range": "2.29 eV, 102% of their mean size (0.42 eV without RPBE)", "signs": "agree"}, "clean": {"rev-vdW-DF2": -2.4, "r²SCAN+rVV10": -2.81, "optB88-vdW": -2.3, "RPBE": -0.7}}, "rise_from_the_clean_face_eV": {"rev-vdW-DF2": -0.23, "r²SCAN+rVV10": -0.22, "optB88-vdW": -0.3, "RPBE": -0.04, "range": "0.26 eV, 132% of their mean size (0.08 eV without RPBE)", "signs": "agree"}, "in_rev-vdW-DF2": {"bonded": "C to 1 Rh (×4); H to 1 Rh", "bonded_on_the_clean_face": "C to 1 Rh (×4)", "bonds_to_the_slab_Å": {"C1–Rh(s)": [2.23], "C3–Rh(s)": [2.16], "C5–Rh(s)": [2.13], "H12–Rh(s)": [2.0], "C13–Rh(s)": [2.17]}, "own_bonds_Å": {"C1–C3": 1.46, "C3–C5": 1.48, "C5–C7": 1.52, "C7–C10": 1.52, "C1–C13": 1.43, "C10–C13": 1.51}, "bader_charge_e": 0.04, "bader_charges_e": {"C1": -0.09, "C3": -0.09, "C5": -0.08, "C7": 0.05, "C10": 0.04, "C13": -0.08}, "work_function_eV": {"the_layer_alone": 5.93, "with_it": 5.39}, "wavenumbers_cm-1": "93 114 131 208 254 327 378 423 509 519 548 706 763 812 817 856 878 906 930 963 1002 1051 1067 1092 1131 1188 1225 1284 1307 1330 1360 1375 1406 1418 2459 2872 2932 2949 2962 3018 3020 3030", "to_the_nearest_spectators_Å": ["H2–F(l) 2.41", "H9–F(l) 2.42"], "structure_Å": "C1 0.00 0.00 1.94; H2 1.01 0.38 2.16; C3 -0.18 -1.44 1.87; H4 0.60 -2.06 2.35; C5 -1.58 -1.92 1.92; H6 -1.65 -2.99 2.17; C7 -2.50 -1.08 2.80; H8 -2.16 -1.24 3.85; H9 -3.54 -1.45 2.76; C10 -2.46 0.42 2.51; H11 -2.78 1.00 3.38; H12 -3.27 0.68 1.76; C13 -1.10 0.90 2.05; H14 -0.86 1.94 2.31; Rh(s) -0.75 0.62 -0.07; Rh(s) 0.56 -1.78 -0.13; Rh(s) -2.11 -1.79 -0.14; Rh(s) -3.46 0.60 -0.24; F(l) 2.71 1.81 3.06; F(l) -4.21 -3.75 2.53"}, "notes": ["Some of the clean face's values are from a cell of another width."], "run_times": ["a search for a fragment's layers with the learned potential PET-MAD (184 atoms): 4,902 s on 16 vCPUs (AMD EPYC).", "anneals by molecular dynamics, and relaxations with a learned potential, and not DFT (128 atoms): 99 s on one shared H100.", "relaxations with a learned potential, and not DFT, 2 runs (128 to 142 atoms): 1 to 2 s each on one shared H100.", "rev-vdW-DF2 relaxation of a slab in our DFT code, 8 runs (128 to 142 atoms): 282 to 428 s each on 16 vCPUs (AMD EPYC, Intel Xeon).", "rev-vdW-DF2 single point on a slab in our DFT code, with a search for lower electronic states, 4 runs (128 to 142 atoms): 104 to 3,618 s each on 16 vCPUs (AMD EPYC, Intel Xeon).", "a search for a fragment's poses with the learned potential PET-MAD (114 atoms): 579 s on 16 vCPUs (AMD EPYC).", "a search for a fragment's poses among spectators with the learned potential PET-MAD (142 atoms): 623 s on 16 vCPUs (AMD EPYC).", "r²SCAN+rVV10 single point on a slab in our DFT code, with a search for lower electronic states, 2 runs (128 to 142 atoms): 439 to 762 s each on 16 vCPUs (AMD EPYC, Intel Xeon).", "optB88-vdW single point on a slab in our DFT code, with a search for lower electronic states, 2 runs (128 to 142 atoms): 209 to 548 s each on 16 vCPUs (Intel Xeon).", "RPBE single point on a slab in our DFT code, with a search for lower electronic states, 2 runs (128 to 142 atoms): 91 to 133 s each on 16 vCPUs (AMD EPYC, Intel Xeon).", "rev-vdW-DF2 force constants of an adsorbate by finite differences in our DFT code, 3 runs (142 atoms): 1,326 to 2,158 s each on 16 vCPUs (Intel Xeon)."]}